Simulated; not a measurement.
{"formula": "Ni8Zn", "space_group": "I4/mmm", "property": "Bader charges", "method": {"name": "r²SCAN, with Bader's analysis of the density", "program": "our DFT code", "known_error": "In our tests on over 100 crystals, our DFT code's and VASP's mean charges of an element differed by 0.01 e in the median, and by about 0.3 e at most, in perchlorates, where our DFT code's match a calculation with all the electrons."}, "notes": ["A Bader charge is not an oxidation state: in a salt it's usually smaller, and in an alloy it also counts how the atoms share the space.", "Our own script averages the atoms' charges, and gives any maximum of the density on a bond between two like atoms of a non-metal or metalloid to those atoms.", "Electrons between the atoms, as in an electride, count as an atom's unless the density has a maximum there.", "The remaining notes are on the crystal's structure and ground state.", "r²SCAN can give a metal moments that are too large, or that the real one lacks, and can choose the wrong order."], "values": {"mean_charges_e": {"Ni": -0.04, "Zn": 0.32}, "mean_basin_volumes_Å3": {"Ni": 10.8, "Zn": 10.3}}, "structure": {"cell": {"a": 7.424, "c": 3.497}, "sites": [["Ni", "8h", 0.3311, 0.3311, 0], ["Ni", "8i", 0.3354, 0, 0], ["Zn", "2a", 0, 0, 0]], "relaxed_in": "r²SCAN", "starting_structure": "a calculated one from the Alexandria database"}, "ground_state": {"method": "r²SCAN", "program": "our DFT code", "energy_above_hull_meV_per_atom": 22, "magnetic_order": "ferromagnetic"}, "run_times": {"this_property": ["Our DFT code, r²SCAN single point with Bader charges (9 atoms, 1,029 k-points, spin-polarised): 57 s on 4 vCPUs (AMD EPYC)."]}}